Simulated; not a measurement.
{"series": "Ions by the loss of OH2 from B(OH2)X, in the gas", "what_changes": "the ligand X", "about": "These values are gathered from the members' own records, and the series may have further members that aren't given here. A pair of members is compared in the methods that have both. The methods disagree on it if two put it in opposite orders, each by more than any stated margin, and it's otherwise too close to tell if one is within that margin. Signs are counted likewise. A percentage is null where the mean size is within the margin. Agreement between methods doesn't show that they're right.", "quantities": [{"quantity": "the threshold at 0 K of dissociative ionisation, in eV", "methods_and_checks": ["A threshold is the least energy that an electron has to bring for the parts at rest, with no barrier or resonance calculated, and a negative one means that the step gives out energy. Single points in PySCF, in a triple-zeta basis with diffuse functions (quadruple zeta for CCSD(T)), on ωB97X-D3(BJ) structures, with a shared spin–orbit shift and, unless the value is vertical, zero-point energy. A member may never have been made. Each ion has the lowest form that any start reached. Other isomers weren't searched for, and may lie lower. The check that follows covers only the members that are marked as within it. On 16 measured thresholds of dissociative ionisation (of halomethanes, three hydrides and three carbonyls), ωB97M-V is off by a mean of 0.25 eV (2.1%), which passes the limit of 3% that was set beforehand, as do its trends."], "members": [{"member": "e⁻ + BH(OH2) → BH⁺ + H2O + 2 e⁻ (X = H)", "note": "BH(OH2) keeps 1 imaginary mode, of up to 96i cm⁻¹, which pushing the atoms that way didn't remove.", "ωB97M-V": 10.08, "PBE0-D3(BJ)": 10.01, "r²SCAN-D4": 9.89, "B2GP-PLYP-D3(BJ)": 9.82, "CCSD(T)": 9.99}, {"member": "e⁻ + BMe(OH2) → BMe⁺ + H2O + 2 e⁻ (X = Me)", "note": "BMe(OH2) has its OH2 only loosely held, 2.3 Å from B at the nearest, with no true bond.", "ωB97M-V": 8.97, "PBE0-D3(BJ)": 8.76, "r²SCAN-D4": 8.56, "B2GP-PLYP-D3(BJ)": 8.8, "CCSD(T)": 9.02}, {"member": "e⁻ + BF(OH2) → BF⁺ + H2O + 2 e⁻ (X = F)", "note": "BF(OH2) has its OH2 only loosely held, 2.7 Å from B at the nearest, with no true bond.", "ωB97M-V": 11.13, "PBE0-D3(BJ)": 10.91, "r²SCAN-D4": 10.76, "B2GP-PLYP-D3(BJ)": 10.92, "CCSD(T)": 11.14}, {"member": "e⁻ + BCl(OH2) → BCl⁺ + H2O + 2 e⁻ (X = Cl)", "note": "BCl(OH2) has its OH2 only loosely held, 2.4 Å from B at the nearest, with no true bond.", "ωB97M-V": 10.04, "PBE0-D3(BJ)": 9.84, "r²SCAN-D4": 9.66, "B2GP-PLYP-D3(BJ)": 9.85, "CCSD(T)": 10.08}], "agreement": {"margin": 0.05, "all methods": {"on_each_member's_sign": {"agree": 4, "disagree": 0}, "on_each_pair's_order": {"agree": 5, "disagree": 1}}, "PBE0-D3(BJ) against ωB97M-V": {"on_each_member's_sign": {"agree": 4, "disagree": 0}, "on_each_pair's_order": {"agree": 5, "disagree": 0, "too_close_to_tell": 1}, "mean_difference": -0.175, "mean_absolute_difference_as_percent_of_the_mean_size": 1.7, "mean_absolute_difference_in_changes_between_members_as_percent_of_their_mean_size": 7.1}, "r²SCAN-D4 against ωB97M-V": {"on_each_member's_sign": {"agree": 4, "disagree": 0}, "on_each_pair's_order": {"agree": 5, "disagree": 0, "too_close_to_tell": 1}, "mean_difference": -0.337, "mean_absolute_difference_as_percent_of_the_mean_size": 3.4, "mean_absolute_difference_in_changes_between_members_as_percent_of_their_mean_size": 10.3}, "B2GP-PLYP-D3(BJ) against ωB97M-V": {"on_each_member's_sign": {"agree": 4, "disagree": 0}, "on_each_pair's_order": {"agree": 5, "disagree": 0, "too_close_to_tell": 1}, "mean_difference": -0.208, "mean_absolute_difference_as_percent_of_the_mean_size": 2.1, "mean_absolute_difference_in_changes_between_members_as_percent_of_their_mean_size": 4.4}, "CCSD(T) against ωB97M-V": {"on_each_member's_sign": {"agree": 4, "disagree": 0}, "on_each_pair's_order": {"agree": 5, "disagree": 0, "too_close_to_tell": 1}, "mean_difference": 0.0025, "mean_absolute_difference_as_percent_of_the_mean_size": 0.5, "mean_absolute_difference_in_changes_between_members_as_percent_of_their_mean_size": 6.9}}}, {"quantity": "the threshold at 0 K of dissociative attachment, with the electron on what remains, in eV", "methods_and_checks": ["A threshold is the least energy that an electron has to bring for the parts at rest, with no barrier or resonance calculated, and a negative one means that the step gives out energy. Single points in PySCF, in a triple-zeta basis with diffuse functions (quadruple zeta for CCSD(T)), on ωB97X-D3(BJ) structures, with a shared spin–orbit shift and, unless the value is vertical, zero-point energy. A member may never have been made. Each ion has the lowest form that any start reached. Other isomers weren't searched for, and may lie lower. Thresholds of attachment aren't checked against measurements."], "members": [{"member": "e⁻ + BH(OH2) → BH⁻ + H2O (X = H)", "note": "BH(OH2) keeps 1 imaginary mode, of up to 96i cm⁻¹, which pushing the atoms that way didn't remove.", "ωB97M-V": 0.21, "PBE0-D3(BJ)": 0.09, "r²SCAN-D4": 0.01, "B2GP-PLYP-D3(BJ)": 0.16, "CCSD(T)": 0.11}, {"member": "e⁻ + BCl(OH2) → BCl⁻ + H2O (X = Cl)", "note": "BCl(OH2) has its OH2 only loosely held, 2.4 Å from B at the nearest, with no true bond.", "ωB97M-V": 0.23, "PBE0-D3(BJ)": 0.02, "r²SCAN-D4": -0.08, "B2GP-PLYP-D3(BJ)": 0.18, "CCSD(T)": 0.22}], "agreement": {"margin": 0.05, "all methods": {"on_each_member's_sign": {"agree": 0, "disagree": 1, "too_close_to_tell": 1}, "on_each_pair's_order": {"agree": 0, "disagree": 1}}, "PBE0-D3(BJ) against ωB97M-V": {"on_each_member's_sign": {"agree": 1, "disagree": 0, "too_close_to_tell": 1}, "on_each_pair's_order": {"agree": 0, "disagree": 0, "too_close_to_tell": 1}, "mean_difference": -0.165, "mean_absolute_difference_as_percent_of_the_mean_size": 75.0, "mean_absolute_difference_in_changes_between_members_as_percent_of_their_mean_size": null}, "r²SCAN-D4 against ωB97M-V": {"on_each_member's_sign": {"agree": 0, "disagree": 1, "too_close_to_tell": 1}, "on_each_pair's_order": {"agree": 0, "disagree": 0, "too_close_to_tell": 1}, "mean_difference": -0.255, "mean_absolute_difference_as_percent_of_the_mean_size": 115.9, "mean_absolute_difference_in_changes_between_members_as_percent_of_their_mean_size": null}, "B2GP-PLYP-D3(BJ) against ωB97M-V": {"on_each_member's_sign": {"agree": 2, "disagree": 0}, "on_each_pair's_order": {"agree": 0, "disagree": 0, "too_close_to_tell": 1}, "mean_difference": -0.05, "mean_absolute_difference_as_percent_of_the_mean_size": 22.7, "mean_absolute_difference_in_changes_between_members_as_percent_of_their_mean_size": null}, "CCSD(T) against ωB97M-V": {"on_each_member's_sign": {"agree": 2, "disagree": 0}, "on_each_pair's_order": {"agree": 0, "disagree": 0, "too_close_to_tell": 1}, "mean_difference": -0.055, "mean_absolute_difference_as_percent_of_the_mean_size": 25.0, "mean_absolute_difference_in_changes_between_members_as_percent_of_their_mean_size": null}}}]}